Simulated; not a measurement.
{"subject": "A step of wet etching: the Hf–O bond of Hf(OH)₃–OAl(OH)₂(H₂O), attacked in water by F⁻, with 3 further water molecules", "context": "The cluster is a free molecule that stands for one site of doped or mixed HfO₂, with no lattice to hold it. A metal starts with at most four neighbours here, fewer than it has in many solids, and so may react far more easily than its film. Its levels include its uptake of water, which is taken to be fast, so they aren't like for like with a nonmetal's. It can take up only the case's own few waters, which it shares with any second metal, so it may still have too few. The etchant is met in ammonium fluoride and buffered HF. Clusters and etchants are crossed systematically, so this needn't be a workable etch, and one step's rate isn't a film's etch rate.", "cluster_smiles": "[OH][Al]([OH])(<-[OH2])[O:2][Hf:1]([OH])([OH])[OH]", "etchant_smiles": "[F-:3]", "numbered_atoms": "1 is the centre, 2 leaves it, and 3 or an atom like it attacks. Protons on N, O, S and halogens are free to move, so the names are of the starting forms.", "total_charge": -1, "method": {"search": "A learned potential (OrbMol-v2), with a correction for the solvent that we fitted to DFT, searched at random for the complexes, intermediates and saddles, with protons passing directly or by way of the other molecules. It kept only paths on which the named etchant breaks the named bond, though a water may bind the centre too, and which leave the cluster's other bonds whole. So an attack by another of the molecules, on another bond or on a capping group may be faster. It also left out structures with a further bridge to a metal, which can be much lower. Most of that search ran on a quicker network that we taught to copy the potential, which then refined the lowest. A second search tried more of the waters on each metal, and other ways of sharing them and their protons, at the minima and saddles of the likelier paths, and a third did so again at those that then seemed to decide the barrier. DFT converged those that seemed clearly lower, and ωB97M-V chose among them. B3LYP-D4 binds each of a metal's ligands about 10 kJ/mol more weakly than ωB97M-V. That, and its liking for H₃O⁺, were then allowed for in choosing those forms, the paths and the side wells. All structures are closed shells, so no path by way of radicals, or of the solid's own electrons and holes, was searched.", "structures_and_vibrations": "B3LYP-D4 in PySCF, in a C-PCM continuum of water with SMD's radii (but at least 2 Å for metals), then converged the lowest candidates, followed each saddle downhill to both its ends by relaxations in short steps, and gave the vibrations, by differences of its forces. Its basis is def2-SVP on H to F, and def2-TZVP on heavier atoms without the main groups' f functions, with diffuse functions on N, chalcogens and halogens. Every structure, vibration and energy here is from DFT or beyond. ", "energies": "Final energies are single points by PySCF, in the def2-TZVPD basis with density fitting, in SMD's continuum of water at 25 °C, with SMD18's radii for Br and I and at least 2 Å for each metal. Elements past Kr have def2's scalar-relativistic core potentials, and there is no other relativity, no spin–orbit coupling and no counterpoise correction. The second continuum is C-PCM, with 1.2 times the van der Waals radii (1.32 Å for H, and at least 2.4 Å for metals) and no surface tensions. The values in a vacuum are on the same structures. There most ions with two or more negative charges don't bind their last electrons, which only the basis holds in. CCSD(T) is a composite estimate of its basis limit in a vacuum, with ωB97M-V's solvation energy added: Hartree–Fock in quadruple zeta, MP2's correlation extrapolated from triple and quadruple zeta (both by PySCF), and Psi4's DLPNO-CCSD(T) less its local MP2 in triple zeta, with its normal cut-offs, but for a tight one on pairs and looser ones on triples. The bases are jun-cc-pV(n+d)Z for H, B to F and Al to Cl, cc-pwCVnZ for the d block, and aug-cc-pwCVnZ less its highest diffuse shell for the heavier p block, with core potentials from Cu on. The d block's outer cores and the heavier p block's d shells are correlated, and other cores are frozen. On 14 small reactions of ours, the local approximation was 0.014 eV (0.6% of their mean size) from canonical CCSD(T) on average, and at most 0.04 eV (3%), and bound every complex a little too weakly.", "charges_and_bond_orders": "Charges, Wiberg's bond orders (both in intrinsic atomic orbitals) and frontier levels are ωB97M-V's in SMD. Atoms are numbered by their lines in that point's own structure, and angles are in degrees.", "free_energies": "A free energy adds to each method's energy the zero-point and thermal terms of a rigid rotor and harmonic oscillator, with Grimme's free-rotor entropy for soft modes, at 1 mol/L. Each state is the lowest arrangement that was found for it, with no symmetry number or entropy of conformers, so values are for one bond. Changes of conformer and of hydrogen bonds, the moves of protons away from an intermediate's centre or within the reactants' and products' complexes, and a metal's uptake of water are all taken to be fast.", "barriers_and_rates": "The barrier is the largest rise in free energy along the path, from the separate reactants, their complex, or any intermediate that is reached before that rise's top. B3LYP-D4, with estimated thermal terms, judges which minima off the path are so reached. But where such a minimum seemed deep enough to raise the barrier, and its way in lay within about 30 kJ/mol of that top, ωB97M-V at 25 °C settles it for all methods. Every method's barrier is along the path that is lowest by ωB97M-V, which needn't be its own lowest. Rates are Eyring's, with no tunnelling or recrossing. The continuum is that of pure water at 25 °C at every temperature, which is a rough stand-in for a hot or concentrated bath, and its own entropy is counted in the energy. Bringing molecules together costs a gas's entropy here, so a barrier from the separate reactants probably grows too fast with temperature, by roughly 15 kJ/mol in 100 K, and these rates give no reliable activation energy."}, "known_errors": "These calculations missed their check against measurements, in every method. On 31 measured rates of molecules in water, ωB97M-V's barriers are 13 kJ/mol (17%) off on average, which is over a hundredfold in rate. It orders 49 of 53 clearly different pairs of molecules' rates rightly, but its differences are about as far off as the measured ones are large. Against 19 etch rates of Si, Ge and their compounds, each taken as one site's barrier, it's 27 kJ/mol (30%) off, and orders only 16 of 21 clear pairs rightly, so it doesn't predict selectivities. Its 22 activation energies are 30 kJ/mol (51%) too low on average. No molecule tested an oxidation, fluoride's attack on Si, or any bond of Si or Ge but Si–O, and nothing tested HfO₂, ZrO₂, a low-k film or any III–V compound but AlN. For metals, ωB97M-V's barriers are 15 kJ/mol (29%) too low on average for eight exchanges on dissolved Al and Ga. Against nine etch rates of metals' oxides they are 44 (54%) too low, and order only 8 of 14 clear pairs rightly. In our own tests, three new searches in place of the one, with an earlier and less thorough way of following them up, moved 102 barriers by 4 kJ/mol (6%) on average, 13 of them by over 10, and by at most 26. Converging and vibrating the structures again in a triple-zeta basis on every atom moved 21 smaller cases' barriers by 1.2 kJ/mol (1.4%) on average, and by at most 4. The forces leave out the grid's response. Adding it, on a finer grid, moved 34 structures' free energies by 0.3 kJ/mol on average (0.4% of a typical barrier), and by at most 3.", "separate_reactants": {"about": "The zero of every level is the cluster alone at 1 mol/L, and the etchant together with its waters at 1 mol/L, each in the continuum. Its metal has taken up no more water there, so the other levels include any that it then binds.", "cluster": {"centre": "Hf6", "centre's_charge": 1.89, "centre's_neighbours": [{"atoms": "Hf6–O5", "group": "O(Al), which leaves", "length_ang": 1.938, "bond_order": 1.0, "charge": -0.97, "hydrogen_bonds_accepted": 0}, {"atoms": "Hf6–O7", "group": "OH", "length_ang": 2.0, "bond_order": 0.85, "charge": -0.88, "hydrogen_bonds_accepted": 0, "angle_from_the_leaving_atom": 112}, {"atoms": "Hf6–O8", "group": "OH", "length_ang": 2.037, "bond_order": 0.72, "charge": -0.85, "hydrogen_bonds_accepted": 1, "angle_from_the_leaving_atom": 97}, {"atoms": "Hf6–O9", "group": "OH", "length_ang": 1.994, "bond_order": 0.88, "charge": -0.87, "hydrogen_bonds_accepted": 0, "angle_from_the_leaving_atom": 113}], "highest_filled_eV": -10.752, "lowest_empty_eV": 0.445}, "etchant_with_its_waters": {"molecules": "F⁻ + 3 H₂O", "highest_filled_eV": -11.043, "imaginary_modes_counted_as_real_per_cm": ["44i"]}}, "mechanism": "binding first: the metal takes a new group, beside its waters or in place of one, and the bond breaks afterwards", "lowest_path_found": [{"point": "the reactants' complex", "molecules": "AlHfH₁₁O₉ + F⁻ + H₂O", "free_energy_at_25_C_kJ_per_mol": {"ωB97M-V": -70.0, "PBE0-D3(BJ)": -56.8, "r²SCAN-D4": -72.0, "LC-ωPBE-D3(BJ)": -62.8, "ωB97M-V in C-PCM": -108.5}, "energy_without_thermal_terms_by_ωB97M-V_kJ_per_mol": -157.4, "centre": "Hf6", "centre's_charge": 1.73, "centre's_neighbours": [{"atoms": "Hf6–O5", "group": "OH(Al), which leaves", "length_ang": 2.227, "bond_order": 0.4, "charge": -0.87, "hydrogen_bonds_accepted": 0}, {"atoms": "Hf6–O7", "group": "OH", "length_ang": 2.012, "bond_order": 0.86, "charge": -0.89, "hydrogen_bonds_accepted": 0, "angle_from_the_leaving_atom": 159}, {"atoms": "Hf6–O8", "group": "OH₂", "length_ang": 2.262, "bond_order": 0.37, "charge": -0.75, "hydrogen_bonds_accepted": 0, "angle_from_the_leaving_atom": 79}, {"atoms": "Hf6–O9", "group": "OH", "length_ang": 2.017, "bond_order": 0.83, "charge": -0.87, "hydrogen_bonds_accepted": 0, "angle_from_the_leaving_atom": 91}, {"atoms": "Hf6–O11", "group": "OH", "length_ang": 2.026, "bond_order": 0.81, "charge": -0.88, "hydrogen_bonds_accepted": 0, "angle_from_the_leaving_atom": 96}, {"atoms": "Hf6–O12", "group": "OH₂", "length_ang": 2.277, "bond_order": 0.35, "charge": -0.74, "hydrogen_bonds_accepted": 0, "angle_from_the_leaving_atom": 81}]}, {"point": "saddle 1", "what": "Between the two ends of its descents, Hf6–F10 forms.", "unstable_mode_per_cm": "118i", "that_mode_mostly_changes": ["Hf6–F10"], "free_energy_at_25_C_kJ_per_mol": {"ωB97M-V": -31.4, "PBE0-D3(BJ)": -14.8, "r²SCAN-D4": -34.1, "LC-ωPBE-D3(BJ)": -21.7, "ωB97M-V in C-PCM": -66.7}, "energy_without_thermal_terms_by_ωB97M-V_kJ_per_mol": -125.0, "centre": "Hf6", "centre's_charge": 1.73, "centre's_neighbours": [{"atoms": "Hf6–O5", "group": "OH(Al), which leaves", "length_ang": 2.209, "bond_order": 0.42, "charge": -0.89, "hydrogen_bonds_accepted": 0}, {"atoms": "Hf6–O7", "group": "OH", "length_ang": 2.027, "bond_order": 0.81, "charge": -0.89, "hydrogen_bonds_accepted": 0, "angle_from_the_leaving_atom": 92}, {"atoms": "Hf6–O8", "group": "OH₂", "length_ang": 2.304, "bond_order": 0.33, "charge": -0.76, "hydrogen_bonds_accepted": 0, "angle_from_the_leaving_atom": 79}, {"atoms": "Hf6–O9", "group": "OH", "length_ang": 2.018, "bond_order": 0.85, "charge": -0.86, "hydrogen_bonds_accepted": 0, "angle_from_the_leaving_atom": 97}, {"atoms": "Hf6–F10", "group": "F", "length_ang": 2.88, "bond_order": 0.1, "charge": -0.71, "hydrogen_bonds_accepted": 2, "angle_from_the_leaving_atom": 81}, {"atoms": "Hf6–O11", "group": "OH", "length_ang": 2.026, "bond_order": 0.81, "charge": -0.88, "hydrogen_bonds_accepted": 0, "angle_from_the_leaving_atom": 161}, {"atoms": "Hf6–O12", "group": "OH₂", "length_ang": 2.362, "bond_order": 0.29, "charge": -0.72, "hydrogen_bonds_accepted": 0, "angle_from_the_leaving_atom": 85}]}, {"point": "intermediate 1", "what": "an intermediate with the bond whole, and a new group other than water on the metal", "molecules": "AlHfH₉O₈F⁻ + 2 H₂O", "free_energy_at_25_C_kJ_per_mol": {"ωB97M-V": -100.1, "PBE0-D3(BJ)": -84.8, "r²SCAN-D4": -98.3, "LC-ωPBE-D3(BJ)": -92.3, "ωB97M-V in C-PCM": -143.4}, "energy_without_thermal_terms_by_ωB97M-V_kJ_per_mol": -182.0, "centre": "Hf6", "centre's_charge": 1.75, "centre's_neighbours": [{"atoms": "Hf6–O5", "group": "OH(Al), which leaves", "length_ang": 2.246, "bond_order": 0.38, "charge": -0.87, "hydrogen_bonds_accepted": 0}, {"atoms": "Hf6–O7", "group": "OH₂", "length_ang": 2.275, "bond_order": 0.35, "charge": -0.74, "hydrogen_bonds_accepted": 0, "angle_from_the_leaving_atom": 82}, {"atoms": "Hf6–O8", "group": "OH", "length_ang": 2.074, "bond_order": 0.66, "charge": -0.89, "hydrogen_bonds_accepted": 1, "angle_from_the_leaving_atom": 85}, {"atoms": "Hf6–O9", "group": "OH", "length_ang": 2.029, "bond_order": 0.81, "charge": -0.89, "hydrogen_bonds_accepted": 0, "angle_from_the_leaving_atom": 172}, {"atoms": "Hf6–F10", "group": "F", "length_ang": 2.032, "bond_order": 0.61, "charge": -0.61, "hydrogen_bonds_accepted": 0, "angle_from_the_leaving_atom": 89}, {"atoms": "Hf6–O12", "group": "OH", "length_ang": 2.036, "bond_order": 0.78, "charge": -0.9, "hydrogen_bonds_accepted": 0, "angle_from_the_leaving_atom": 88}]}, {"point": "saddle 2", "what": "Between the two ends of its descents, Hf6–O5 breaks.", "unstable_mode_per_cm": "101i", "that_mode_mostly_changes": ["O5–Hf6"], "free_energy_at_25_C_kJ_per_mol": {"ωB97M-V": -50.8, "PBE0-D3(BJ)": -31.8, "r²SCAN-D4": -53.2, "LC-ωPBE-D3(BJ)": -38.3, "ωB97M-V in C-PCM": -92.3}, "energy_without_thermal_terms_by_ωB97M-V_kJ_per_mol": -150.4, "centre": "Hf6", "centre's_charge": 1.74, "centre's_neighbours": [{"atoms": "Hf6–O5", "group": "OH(Al), which leaves", "length_ang": 2.893, "bond_order": 0.12, "charge": -0.91, "hydrogen_bonds_accepted": 1}, {"atoms": "Hf6–O7", "group": "OH₂", "length_ang": 2.327, "bond_order": 0.31, "charge": -0.74, "hydrogen_bonds_accepted": 0, "angle_from_the_leaving_atom": 58}, {"atoms": "Hf6–O8", "group": "OH", "length_ang": 2.061, "bond_order": 0.68, "charge": -0.89, "hydrogen_bonds_accepted": 1, "angle_from_the_leaving_atom": 81}, {"atoms": "Hf6–O9", "group": "OH", "length_ang": 2.037, "bond_order": 0.8, "charge": -0.89, "hydrogen_bonds_accepted": 0, "angle_from_the_leaving_atom": 135}, {"atoms": "Hf6–F10", "group": "F", "length_ang": 2.02, "bond_order": 0.64, "charge": -0.6, "hydrogen_bonds_accepted": 0, "angle_from_the_leaving_atom": 141}, {"atoms": "Hf6–O11", "group": "OH", "length_ang": 2.036, "bond_order": 0.76, "charge": -0.9, "hydrogen_bonds_accepted": 0, "angle_from_the_leaving_atom": 75}, {"atoms": "Hf6–O12", "group": "OH₂", "length_ang": 2.358, "bond_order": 0.29, "charge": -0.72, "hydrogen_bonds_accepted": 0, "angle_from_the_leaving_atom": 66}]}, {"point": "the products' complex", "molecules": "HfH₇O₅F + AlH₄O₄⁻ + H₂O", "free_energy_at_25_C_kJ_per_mol": {"ωB97M-V": -88.0, "PBE0-D3(BJ)": -73.7, "r²SCAN-D4": -89.5, "LC-ωPBE-D3(BJ)": -80.2, "ωB97M-V in C-PCM": -129.0}, "energy_without_thermal_terms_by_ωB97M-V_kJ_per_mol": -172.2, "centre": "Hf6", "centre's_charge": 1.73, "centre's_neighbours": [{"atoms": "Hf6–O5", "group": "OH(Al), which leaves", "length_ang": 6.325, "bond_order": 0, "charge": -0.99, "hydrogen_bonds_accepted": 0}, {"atoms": "Hf6–O7", "group": "OH₂", "length_ang": 2.287, "bond_order": 0.34, "charge": -0.74, "hydrogen_bonds_accepted": 0}, {"atoms": "Hf6–O8", "group": "OH", "length_ang": 2.026, "bond_order": 0.81, "charge": -0.89, "hydrogen_bonds_accepted": 0}, {"atoms": "Hf6–O9", "group": "OH", "length_ang": 2.034, "bond_order": 0.78, "charge": -0.92, "hydrogen_bonds_accepted": 0}, {"atoms": "Hf6–F10", "group": "F", "length_ang": 2.035, "bond_order": 0.59, "charge": -0.63, "hydrogen_bonds_accepted": 0}, {"atoms": "Hf6–O11", "group": "OH₂", "length_ang": 2.304, "bond_order": 0.33, "charge": -0.73, "hydrogen_bonds_accepted": 0}, {"atoms": "Hf6–O12", "group": "OH", "length_ang": 2.032, "bond_order": 0.79, "charge": -0.9, "hydrogen_bonds_accepted": 0}]}], "barrier": {"at_25_C_kJ_per_mol": {"ωB97M-V": 49.4, "PBE0-D3(BJ)": 53.0, "r²SCAN-D4": 45.1, "LC-ωPBE-D3(BJ)": 54.1, "ωB97M-V in C-PCM": 51.1}, "range_over_the_methods_kJ_per_mol": 9.0, "that_range_as_percent_of_ωB97M-V's_barrier": 18, "by_ωB97M-V_it_runs": "from intermediate 1 to saddle 2", "its_parts_by_ωB97M-V_kJ_per_mol": {"energy_in_a_vacuum": 26.4, "the_continuum": 5.2, "zero_point_energy": 9.4, "thermal_enthalpy": -6.6, "minus_T_times_entropy": 15.0}, "the_same_rise_by_the_structures'_B3LYP-D4_kJ_per_mol": 59.0}, "rates": [{"celsius": 25, "barrier_by_ωB97M-V_kJ_per_mol": 49.4, "log10_of_the_rate_per_second_with_1_mol_per_L_of_etchant": {"ωB97M-V": 4.1, "PBE0-D3(BJ)": 3.5, "r²SCAN-D4": 4.9, "LC-ωPBE-D3(BJ)": 3.3, "ωB97M-V in C-PCM": 3.8}}, {"celsius": 80, "barrier_by_ωB97M-V_kJ_per_mol": 51.5, "log10_of_the_rate_per_second_with_1_mol_per_L_of_etchant": {"ωB97M-V": 5.3, "PBE0-D3(BJ)": 4.7, "r²SCAN-D4": 5.9, "LC-ωPBE-D3(BJ)": 4.6, "ωB97M-V in C-PCM": 5.0}}], "other_minima": [{"point": "intermediate 2", "what": "an intermediate with the bond whole, and a new group other than water on the metal", "molecules": "AlHfH₉O₈F⁻ + 2 H₂O", "free_energy_at_25_C_kJ_per_mol": {"ωB97M-V": -90.8, "PBE0-D3(BJ)": -76.2, "r²SCAN-D4": -91.0, "LC-ωPBE-D3(BJ)": -82.5, "ωB97M-V in C-PCM": -133.8}, "energy_without_thermal_terms_by_ωB97M-V_kJ_per_mol": -177.1, "centre": "Hf6", "centre's_charge": 1.72, "centre's_neighbours": [{"atoms": "Hf6–O5", "group": "O(Al), which leaves", "length_ang": 1.972, "bond_order": 0.92, "charge": -1.0, "hydrogen_bonds_accepted": 0}, {"atoms": "Hf6–O7", "group": "OH₂", "length_ang": 2.34, "bond_order": 0.3, "charge": -0.73, "hydrogen_bonds_accepted": 0, "angle_from_the_leaving_atom": 84}, {"atoms": "Hf6–O8", "group": "OH", "length_ang": 2.056, "bond_order": 0.71, "charge": -0.87, "hydrogen_bonds_accepted": 1, "angle_from_the_leaving_atom": 96}, {"atoms": "Hf6–O9", "group": "OH", "length_ang": 2.033, "bond_order": 0.8, "charge": -0.89, "hydrogen_bonds_accepted": 0, "angle_from_the_leaving_atom": 101}, {"atoms": "Hf6–F10", "group": "F", "length_ang": 2.05, "bond_order": 0.58, "charge": -0.64, "hydrogen_bonds_accepted": 0, "angle_from_the_leaving_atom": 161}, {"atoms": "Hf6–O11", "group": "OH₂", "length_ang": 2.284, "bond_order": 0.34, "charge": -0.72, "hydrogen_bonds_accepted": 0, "angle_from_the_leaving_atom": 87}]}], "ways_into_side_wells": [{"from": "intermediate 1", "to": "intermediate 2", "point": "saddle 3", "what": "Between the two ends of its descents, H25 moves from O5 to O13 and H26 moves from O13 to O8.", "unstable_mode_per_cm": "694i", "that_mode_mostly_changes": ["O13–H25", "O5–H25", "O13–H26"], "free_energy_at_25_C_kJ_per_mol": {"ωB97M-V": -63.7, "PBE0-D3(BJ)": -54.4, "r²SCAN-D4": -74.4, "LC-ωPBE-D3(BJ)": -60.5, "ωB97M-V in C-PCM": -104.0}, "energy_without_thermal_terms_by_ωB97M-V_kJ_per_mol": -131.9, "centre": "Hf6", "centre's_charge": 1.77, "centre's_neighbours": [{"atoms": "Hf6–O5", "group": "OH(Al), which leaves", "length_ang": 2.115, "bond_order": 0.55, "charge": -0.93, "hydrogen_bonds_accepted": 0}, {"atoms": "Hf6–O7", "group": "OH₂", "length_ang": 2.313, "bond_order": 0.32, "charge": -0.72, "hydrogen_bonds_accepted": 0, "angle_from_the_leaving_atom": 79}, {"atoms": "Hf6–O8", "group": "OH₂", "length_ang": 2.227, "bond_order": 0.41, "charge": -0.76, "hydrogen_bonds_accepted": 0, "angle_from_the_leaving_atom": 80}, {"atoms": "Hf6–O9", "group": "OH", "length_ang": 2.014, "bond_order": 0.85, "charge": -0.86, "hydrogen_bonds_accepted": 0, "angle_from_the_leaving_atom": 160}, {"atoms": "Hf6–F10", "group": "F", "length_ang": 2.002, "bond_order": 0.65, "charge": -0.58, "hydrogen_bonds_accepted": 0, "angle_from_the_leaving_atom": 97}, {"atoms": "Hf6–O12", "group": "OH", "length_ang": 2.03, "bond_order": 0.77, "charge": -0.86, "hydrogen_bonds_accepted": 1, "angle_from_the_leaving_atom": 92}], "other_changing_bonds": [{"atoms": "O5–H25", "length_ang": 1.135, "bond_order": 0.48}, {"atoms": "O8–H26", "length_ang": 1.092, "bond_order": 0.55}, {"atoms": "O13–H25", "length_ang": 1.308, "bond_order": 0.34}, {"atoms": "O13–H26", "length_ang": 1.375, "bond_order": 0.3}]}], "net_reaction": {"about": "That bond's reaction with the neutral reagent, between separate molecules in the continuum with no explicit water, each at 1 mol/L but for water, which is pure. Against eight measured equilibria, ωB97M-V's net reactions are 28 kJ/mol (109%) too favourable for the four in which HF replaces a borate's OH, and 6 (47%) off on average for the rest. Against the NBS tables (Wagman et al., J. Phys. Chem. Ref. Data 11, Suppl. 2, 1982), ωB97M-V in SMD hydrates a lone HF 14 kJ/mol (43%) too weakly, and a water 4 kJ/mol (16%) too strongly, which by itself makes the side with HF too high.", "smiles": "F + [OH][Al]([OH])(<-[OH2])[O][Hf]([OH])([OH])[OH] >> [OH][Al]([OH])([OH])<-[OH2] + [OH][Hf]([OH])([OH])[F]", "free_energy_at_25_C_kJ_per_mol": {"ωB97M-V": -42.3, "PBE0-D3(BJ)": -37.2, "r²SCAN-D4": -40.4, "LC-ωPBE-D3(BJ)": -43.0, "CCSD(T)": -36.8, "ωB97M-V in C-PCM": -32.0}, "energy_without_thermal_terms_by_ωB97M-V_kJ_per_mol": -20.5}, "other_saddles_or_held_points": {"about": "These are the structures' own B3LYP-D4 energies, with no thermal terms, above the reactants' complex. None is on the paths above.", "list": [{"between": ["intermediate 1", "an intermediate with the bond whole, and a new group other than water on the metal"], "is_a_saddle": true, "energy_kJ_per_mol": 41.4, "changing_bonds_ang": ["O–H 1.23", "O–H 1.39", "O–H 1.08", "O–H 1.19"]}, {"between": ["the reactants' complex", "intermediate 2"], "is_a_saddle": true, "energy_kJ_per_mol": 53.8, "changing_bonds_ang": ["Hf–F 2.83"]}]}, "starts_in_the_search": 10420, "series": ["Hf(OH)₃ bound to a metal through O, in which what changes is the group that leaves", "Hf(OH)₃–OAl(OH)₂(H₂O) with each etchant"], "structures_ang": {"the separate cluster": ["O 2.698 0.356 -1.581", "Al 1.727 -0.053 -0.193", "O 2.852 -0.376 1.098", "O 0.810 -1.656 -0.574", "O 0.384 1.002 0.155", "Hf -1.538 0.841 0.334", "O -2.172 1.316 2.171", "O -1.667 -1.161 -0.019", "O -2.551 1.941 -0.985", "H 2.243 0.613 -2.394", "H 2.494 -0.584 1.971", "H 1.171 -2.514 -0.299", "H -0.192 -1.636 -0.383", "H -1.669 1.182 2.987", "H -2.398 -1.590 -0.488", "H -2.192 2.319 -1.800"], "the reactants' complex": ["O 2.572 2.186 -2.366", "Al 1.719 1.335 -1.106", "O 2.661 -0.046 -0.535", "O 1.187 2.254 0.303", "O 0.136 0.687 -1.699", "Hf -1.377 -0.607 -0.699", "O -2.452 -1.448 0.779", "O -1.138 1.057 0.815", "O -2.863 0.312 -1.706", "F -1.727 -0.007 3.025", "O -1.223 -2.165 -1.986", "O 0.510 -1.422 0.282", "O 0.429 -1.377 2.949", "H 2.162 2.971 -2.754", "H 3.207 -0.521 -1.176", "H -1.324 0.739 1.758", "H 1.828 2.443 1.001", "H -2.362 -1.076 1.682", "H -0.275 1.556 0.789", "H -2.774 0.822 -2.522", "H -0.030 0.770 -2.650", "H -0.589 -2.885 -1.868", "H 0.507 -1.440 1.283", "H 1.383 -1.023 0.007", "H 0.264 -2.250 3.335", "H -0.430 -0.865 3.060"], "saddle 1": ["O 0.189 -1.670 -2.432", "Al 0.212 0.073 -2.134", "O -0.425 0.938 -3.509", "O 1.836 0.517 -1.595", "O -0.741 0.348 -0.627", "Hf -0.568 -0.690 1.315", "O -1.973 0.498 2.163", "O 1.596 0.046 1.024", "O -2.043 -2.028 0.993", "F 0.371 1.908 2.126", "O 0.215 -1.452 3.022", "O 0.522 -2.385 0.082", "O -0.771 2.966 0.074", "H -0.591 -2.052 -2.858", "H -0.458 1.903 -3.468", "H 1.816 0.228 0.066", "H 2.606 0.284 -2.130", "H -1.545 1.316 2.469", "H 1.411 0.935 1.448", "H -1.848 -2.889 0.598", "H -0.884 1.316 -0.449", "H 1.155 -1.429 3.245", "H 0.394 -2.255 -0.908", "H 1.482 -2.402 0.217", "H -1.628 3.322 0.350", "H -0.329 2.654 0.918"], "intermediate 1": ["O 2.391 0.432 -1.410", "Al 1.748 -1.137 -0.927", "O 1.989 -1.350 0.811", "O 2.432 -2.362 -1.974", "O -0.053 -1.174 -1.022", "Hf -1.818 -0.753 0.302", "O -0.167 -0.225 1.776", "O -1.722 1.172 -0.461", "O -3.222 -0.239 1.675", "F -1.607 -2.594 1.135", "O 0.659 2.437 -0.704", "O -3.001 -1.528 -1.163", "O 0.532 2.375 1.992", "H 2.661 0.540 -2.332", "H 2.846 -1.115 1.189", "H -0.221 1.975 -0.699", "H 2.128 -3.272 -1.862", "H 0.710 -0.655 1.534", "H -2.355 1.846 -0.174", "H -3.639 0.630 1.732", "H 1.304 1.738 -0.981", "H 0.045 0.739 1.905", "H -3.346 -0.979 -1.880", "H 0.692 2.490 1.016", "H -0.388 -1.448 -1.890", "H 1.402 2.460 2.409"], "saddle 2": ["O 0.984 2.610 0.413", "Al -0.173 1.656 1.349", "O -0.519 2.323 2.936", "O -1.731 1.407 0.527", "O 0.535 0.025 1.367", "Hf -0.099 -1.792 -0.794", "O 2.022 -0.872 -0.521", "O -0.601 -0.010 -1.701", "O 0.946 -2.637 -2.325", "F -1.617 -2.924 -1.496", "O 0.413 -2.987 0.772", "O -1.958 -1.221 0.540", "O 1.681 1.437 -1.971", "H 0.807 3.556 0.324", "H 0.225 2.656 3.456", "H 1.526 1.951 -1.138", "H -2.437 2.061 0.606", "H 2.127 -0.100 -1.134", "H -1.104 0.637 -1.171", "H 0.464 -3.214 -2.933", "H 0.312 -2.803 1.715", "H 0.409 -0.506 2.164", "H -2.779 -1.546 0.140", "H -2.043 -0.223 0.594", "H 1.790 -0.441 0.346", "H 0.819 0.956 -2.063"], "the products' complex": ["O -1.266 -1.151 1.457", "Al 0.424 -1.398 1.954", "O 0.922 0.103 2.754", "O 1.389 -1.564 0.474", "O 0.656 -2.846 2.920", "Hf -0.485 0.533 -2.303", "O 1.303 0.713 -0.889", "O 0.657 0.554 -3.976", "O -0.276 -1.445 -1.873", "F -0.443 2.547 -2.019", "O -1.668 0.680 -0.332", "O -2.272 0.436 -3.265", "O 1.063 2.314 1.259", "H -1.761 -1.936 1.186", "H 0.547 0.280 3.628", "H -1.637 1.533 0.127", "H 2.251 -1.998 0.532", "H 1.451 -0.139 -0.384", "H 0.882 1.349 -4.479", "H 0.256 -1.736 -1.108", "H -1.517 -0.036 0.377", "H 0.973 1.526 1.867", "H -3.128 0.389 -2.816", "H 0.203 2.758 1.288", "H 0.256 -2.873 3.799", "H 1.220 1.407 -0.179"], "intermediate 2": ["O -1.289 -1.752 0.301", "Al 0.503 -1.748 0.399", "O 1.064 -2.743 1.744", "O 1.240 -2.407 -1.075", "O 0.911 -0.062 0.504", "Hf 0.204 1.769 0.305", "O -1.689 0.688 -0.545", "O -0.750 1.834 2.125", "O 1.851 2.866 0.771", "F -0.811 3.385 -0.443", "O 0.833 1.660 -1.888", "O 1.354 -0.643 -3.038", "O -2.068 -0.522 2.710", "H -1.757 -2.545 0.004", "H 0.671 -2.567 2.609", "H 1.065 -3.327 -1.314", "H -1.686 -0.281 -0.271", "H -2.548 1.051 -0.283", "H -1.238 2.624 2.397", "H 2.653 2.465 1.131", "H 0.337 2.190 -2.530", "H 1.041 0.778 -2.332", "H 1.336 -1.352 -2.326", "H 2.252 -0.661 -3.400", "H -1.614 0.340 2.546", "H -1.866 -1.040 1.900"], "saddle 3": ["O 2.928 -1.031 -1.558", "Al 1.869 -0.879 -0.166", "O 2.726 -0.006 1.102", "O 1.186 -2.438 0.359", "O 0.398 0.055 -0.524", "Hf -1.305 0.401 0.683", "O -1.362 -1.904 0.500", "O -2.237 0.551 -1.335", "O -3.198 0.292 1.362", "F -0.452 0.008 2.450", "O 1.838 2.611 1.403", "O -0.925 2.393 0.790", "O -0.328 0.267 -2.837", "H 2.636 -1.603 -2.280", "H 3.678 -0.143 1.200", "H 2.164 1.686 1.297", "H 1.681 -3.013 0.957", "H -1.857 -2.385 1.181", "H -3.014 0.013 -1.545", "H -4.038 0.083 0.936", "H 0.880 2.563 1.191", "H -0.415 -2.263 0.506", "H -1.478 3.013 1.284", "H -0.054 1.121 -3.202", "H 0.170 0.164 -1.631", "H -1.492 0.441 -2.125"]}, "run_times": ["search by a learned potential (OrbMol-v2) plus a model of solvation (26 atoms): 940 s on 32 vCPUs (AMD EPYC).", "convergence of saddles, with the descents to their ends, by B3LYP-D4 in C-PCM water, in PySCF, 7 runs (26 atoms): 162 to 1,006 s each on 8 vCPUs (AMD EPYC).", "relaxation of the lowest candidates by B3LYP-D4 in C-PCM water, in PySCF, 7 runs (16 to 26 atoms): 334 to 611 s each on 8 vCPUs (AMD EPYC, Intel Xeon).", "search by a learned potential (OrbMol-v2) plus a model of solvation, 6 runs (10 to 26 atoms): 97 to 2,234 s each on 16 vCPUs (AMD EPYC, Intel Xeon).", "vibrations by B3LYP-D4 in C-PCM water, in PySCF, 8 runs (26 atoms): 544 to 874 s each on 32 vCPUs (AMD EPYC, Intel Xeon).", "def2-TZVPD single points in PySCF, in four functionals in SMD water, and in ωB97M-V also in C-PCM and a vacuum, 11 runs (26 atoms): 521 to 781 s each on 8 vCPUs (AMD EPYC, Intel Xeon).", "vibrations by B3LYP-D4 in C-PCM water, in PySCF (16 atoms): 276 s on 16 vCPUs (Intel Xeon).", "relaxation of the lowest candidates by B3LYP-D4 in C-PCM water, in PySCF, 4 runs (2 to 10 atoms): 12 to 149 s each on 4 vCPUs (AMD EPYC, Intel Xeon).", "vibrations by B3LYP-D4 in C-PCM water, in PySCF, 4 runs (2 to 10 atoms): 7 to 184 s each on 4 vCPUs (AMD EPYC, Intel Xeon).", "search by a learned potential (OrbMol-v2) plus a model of solvation, 3 runs (2 to 10 atoms): 11 to 249 s each on 4 vCPUs (AMD EPYC).", "def2-TZVPD single points in PySCF, in four functionals in SMD water, and in ωB97M-V also in C-PCM and a vacuum, 5 runs (2 to 16 atoms): 11 to 595 s each on 4 vCPUs (AMD EPYC, Intel Xeon)."]}